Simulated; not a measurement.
{"formula": "Sc2ZrRu3Si3", "space_group": "Amm2", "property": "electric field gradients and quadrupole couplings", "method": {"name": "r²SCAN", "program": "dft", "known_error": "In our tests on 74 crystals, none a known magnet or with a U, 83 quadrupole couplings lay typically 10% from the measured ones, but small ones can be far off, and in four salts with nearly degenerate d orbitals Fe's Mössbauer splittings were mostly 1.6 to 3 times too large."}, "notes": ["The gradients are for atoms at rest. Vzz is the tensor's principal value of largest size. A coupling is the size of eQVzz/h, for the isotope's tabulated quadrupole moment Q (Stone, IAEA, INDC(NDS)-0833, 2021). A site's number counts its element's sites in the structure's order.", "The gradients are those of the magnetic state, whose order, uneven filling of the orbitals or slight distortion can give a site a gradient or an asymmetry that the structure's symmetry forbids. Where it makes a site's atoms differ, the largest is given. An NQR line leaves out the hyperfine field of that order, which would split it."], "caution": "Some of these results are doubtful; see the notes after them.", "values": {"sites": {"Sc": {"Vzz_1e21_V_per_m2": -0.95, "asymmetry": 0.81, "Vzz_axis": "towards a neighbouring Si", "isotope": "45Sc", "quadrupole_coupling_size_MHz": 5.03, "highest_NQR_line_MHz": 1.0}, "Zr": {"Vzz_1e21_V_per_m2": -1.4, "asymmetry": 0.94, "isotope": "91Zr", "quadrupole_coupling_size_MHz": 5.97, "highest_NQR_line_MHz": 1.59}, "Ru1": {"Vzz_1e21_V_per_m2": 7.92, "asymmetry": 0.28, "isotope": "101Ru", "quadrupole_coupling_size_MHz": 88.0, "highest_NQR_line_MHz": 26.0}, "Ru2": {"Vzz_1e21_V_per_m2": 9.25, "asymmetry": 0.22, "isotope": "101Ru", "quadrupole_coupling_size_MHz": 103, "highest_NQR_line_MHz": 30.6}, "Si1": {"Vzz_1e21_V_per_m2": -0.6, "asymmetry": 0.15}, "Si2": {"Vzz_1e21_V_per_m2": 1.09, "asymmetry": 0.98}}}, "structure": {"cell": {"a": 3.458, "b": 11.811, "c": 6.851}, "sites": [["Sc", "4d", 0, 0.2022, 0], ["Zr", "2a", 0, 0, 0.3883], ["Ru", "2b", 0.5, 0, 0.0448], ["Ru", "4e", 0.5, 0.1236, 0.6706], ["Si", "2a", 0, 0, 0.7968], ["Si", "4e", 0.5, 0.1691, 0.2958]], "relaxed_in": "r²SCAN", "starting_structure": "a calculated one from the Open Quantum Materials Database"}, "ground_state": {"method": "r²SCAN", "program": "dft", "energy_above_hull_meV_per_atom": 2, "magnetic_order": "ferrimagnetic", "kind_of_order_is_decided_in_this_method": false}, "notes_on_the_results": {"notes": ["At Zr, Ru1, Ru2, Si1 and Si2, a coarser mesh of k-points may change the gradient by up to a quarter, or by 0.04 × 10²¹ V/m² where it is small.", "Where the asymmetry is near 1, Vzz's sign and axis say little.", "The remaining notes are on the crystal's structure and ground state.", "The magnetic order is undecided, since the lowest states are too close to rank with confidence. DFT often gives a metal weak moments that the real one lacks, so this one's may not be real."]}, "run_times": {"this_property": ["r²SCAN single point with electric field gradients, 2 runs (9 atoms, spin-polarised): 76 s (1,296 k-points) and 2.1 min (2,880 k-points) on 16 vCPUs (AMD EPYC)."]}}